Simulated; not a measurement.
{"formula": "Fr2RbV3F12", "space_group": "R-3", "property": "effective masses", "method": {"name": "r²SCAN+U without spin–orbit coupling or phonons, as the bare bands' conductivity masses, averaged over each edge's carriers at 300 K", "program": "The DFT code and BoltzTraP2 26.3.1"}, "notes": ["A carrier's mass is the harmonic mean over directions.", "The distance to the next band is the least at one k-point, among the states within 0.1 eV of the edge.", "A density-of-states mass is that of one band with both spins which would hold as many carriers.", "The moments are held in their order, which a real crystal may have lost at 300 K. Another order, even of nearly the same energy, can halve or double a heavy mass.", "Values are capped at 50 mₑ. A heavier mass is only rough, and the interpolation's noise can make it far too light.", "These masses can depend strongly on the U, and with the same U two codes differed by a quarter in one of our tests. Real carriers in such a crystal may hop as small polarons, which are left out.", "Coordinates of k are in the reciprocal axes of the conventional cell.", "The remaining notes are on the crystal's structure and ground state.", "Nearly all the compounds of Fr from which the hull is built are copies of like elements' compounds, so a missing competing phase is likelier than usual.", "In our tests on five chlorides and bromides, the gap in r²SCAN with a U was up to 1.5 eV too narrow. We have tested no fluoride, whose gap may be several eV too narrow.", "r²SCAN+U can choose the wrong magnetic order, or give one to a crystal that really has none.", "With a U, an order of the d orbitals can distort a crystal far more than it really does."], "caution": "Some of these results are doubtful; see the notes after them.", "values": {"electron_mass_mₑ": "over 50", "electron_masses_by_direction_mₑ": {"in the ab plane": "over 50", "along c": "over 50"}, "electron_density_of_states_mass_mₑ": 24, "effective_density_of_conduction_states_at_300_K_per_cm3": 3e+21, "conduction_bottom_at": "Γ", "distance_to_the_next_conduction_band_of_its_spin_eV": 0.0, "distance_to_the_conduction_bottom_of_the_other_spin_eV": 1.23, "hole_mass_mₑ": "over 50", "hole_masses_by_direction_mₑ": {"in the ab plane": "over 50", "along c": "over 50"}, "hole_density_of_states_mass_mₑ": 23, "effective_density_of_valence_states_at_300_K_per_cm3": 2.8e+21, "valence_top_at": "zone-boundary point k = (0, 0, 1.5)", "distance_to_the_next_valence_band_of_its_spin_eV": 0.0, "distance_to_the_valence_top_of_the_other_spin_eV": "over 3"}, "structure": {"cell": {"a": 7.541, "c": 19.19}, "sites": [["Fr", "6c", 0, 0, 0.386], ["Rb", "3a", 0, 0, 0], ["V", "9d", 0.5, 0, 0.5], ["F", "18f", 0.0386, 0.5169, 0.403], ["F", "18f", 0.08, 0.545, 0.8216]], "relaxed_in": "r²SCAN+U (U = 1 eV on V)", "starting_structure": "a guess, made by putting other elements into another crystal's structure, with its cell estimated from like compounds, by learned potentials and a fit to DFT's volumes"}, "ground_state": {"method": "r²SCAN+U", "program": "dft", "energy_above_hull_meV_per_atom": 0, "magnetic_order": "ferromagnetic", "kind_of_order_is_decided_in_this_method": false}, "notes_on_the_results": {"notes": ["The conduction band comes within 0.02 eV of its bottom at the zone-boundary point k = (0, 0, 1.5) too.", "Electrons, whose edge lies at Γ: 100 mₑ in the ab plane and 1000 along c, with a harmonic mean of 140. Their band comes within 0.02 eV of that edge at the zone-boundary point k = (0, 0, 1.5), where the gap counts as direct. Their density-of-states mass, that of one band with both spins which would hold as many carriers as all their valleys do, is 24.1 mₑ. At the edge's own wavevector, the next band of its spin lies 0.08 eV higher. Among the states within 0.1 eV of the edge, that vertical distance falls to zero. The other spin's edge lies about 1.23 eV higher.", "Holes, whose edge lies at the zone-boundary point k = (0, 0, 1.5): 170 mₑ in the ab plane and 200 along c, with a harmonic mean of 180. Their density-of-states mass, that of one band with both spins which would hold as many carriers as all their valleys do, is 23.4 mₑ. At the edge's own wavevector, the next band of its spin lies 0.03 eV lower. Among the states within 0.1 eV of the edge, that vertical distance falls to zero. The other spin's edge lies about 3.43 eV lower.", "The gap of these bands, 1.79 eV, is well under HSE06's, 3.35, but HSE06 can overstate the gaps of such compounds, so either may be the nearer.", "A check of the slopes at some points suggests that the interpolation makes the holes about 12% too heavy.", "The remaining notes are on the crystal's structure and ground state.", "The crystal's structure is within 0.1 Å of space group R-3m.", "The crystal's relaxation began in space group R-3m with 18 atoms in the primitive cell, and didn't keep that symmetry.", "The magnetic order is undecided, since the lowest states are too close to rank with confidence."], "on_the_method": {"known_error": "We have no test on magnets or on bands as narrow as its electrons' and holes', whose masses depend strongly on the functional and the U, and whose real carriers often hop as small polarons."}}, "run_times": {"this_property": ["r²SCAN+U single point with band energies, 4 runs (18 atoms, 128 k-points, spin-polarised): from 39 s (bands at 101 k-points) to 2.0 min (bands at 320 k-points) on 16 vCPUs (Intel Xeon), summing to 5.0 min.", "BoltzTraP2, band interpolation and Boltzmann transport (18 atoms, 8 bands, 105 irreducible k-points): 5 s on 4 vCPUs (Intel Xeon).", "Together these used 80 vCPU-minutes."]}}